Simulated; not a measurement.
{"material": "amorphous Mg₀.₆Al₀.₄O₁.₂ on InGaP₂", "family": "amorphous insulators on silicon, germanium and other cubic channels", "design": {"channel": "InGaP2", "host": "Mg", "guest": "Al", "share": 0.4, "nitrogen": 0}, "what": "one cell of amorphous Mg₀.₆Al₀.₄O₁.₂", "formula": "Al24Mg36O72", "method": "Quenched from the melt with the learned potential PET-MAD, which also gave the vibrations, and relaxed with its cell in r²SCAN (our DFT code). The gap with vibrations is from one snapshot, so its difference from the gap at rest is noisy. A gap is at Γ. It passes over one filled level for every 20 anions, and up to as many empty ones that are spread over fewer than ten atoms. The optical permittivity is from r²SCAN in VASP.", "check_against_measurements": {"summary": "This method failed its check, against internal photoemission from one group on 12 channels and photoemission from seven groups on silicon. Between channels, a change in the insulator's conduction edge over the channel's valence edge was 0.68 eV off (root mean square), where 0.5 was allowed and predicting no change gives 0.70. A change of insulator was 0.69 eV off for electrons, against 0.64, and 0.87 for holes, against 0.92. Without silica, both were about twice as far off as predicting no change. Against internal photoemission, the conduction edges of insulators other than silica lay 0.5 eV too low on silicon, on average, and 0.5 eV too high on germanium. Barriers for holes were 0.7 eV too high on average, and Al₂O₃'s and HfO₂'s on silicon 0.9 to 2.3 eV too high. Nine of the alloy channels weren't compared, SiGe among them. The channel's gap, which the barrier for electrons subtracts, is unchecked, as are the density, the permittivity and the bonds.", "properties": {}}, "caveats": ["By our own rule, a cell is partly crystallised if its cations' strongest Bragg peak is over half a perfect crystal's. Glassy ones have 0.15 to 0.4 of it, and some lie between.", "The hybrid's gaps of these glasses can miss those of real films by about 2 eV either way. Silica's is 9.9 eV against a measured 8.9 (Afanas'ev and Stesmans, 2000)."], "quench_ps": 14.4, "partly_crystallised": false, "density_g_cm3": 2.884, "optical_permittivity_zz": 2.763, "gap_ev": {"r2scan": 3.668, "hse06": 4.655, "dielectric_dependent_pbe0": 6.46, "dielectric_dependent_pbe0_with_vibrations": 6.039}, "cations": {"Al": {"anions_around": 4.125, "median_bond_angstrom": 1.763}, "Mg": {"anions_around": 4.5, "median_bond_angstrom": 2.038}}, "largest_force_left_ev_angstrom": 0.034, "structure_from_learned_potential": {"lattice_angstrom": [[11.581, 0.0, 0.0], [0.0, 11.581, 0.0], [0.0, 0.0, 11.581]], "sites_fractional": [["O", 0.3162, 0.6963, 0.9304], ["O", 0.5829, 0.7394, 0.8279], ["O", 0.8486, 0.4544, 0.0153], ["Al", 0.2572, 0.378, 0.5252], ["Al", 0.5199, 0.7706, 0.6962], ["Mg", 0.8071, 0.29, 0.9893], ["O", 0.0186, 0.0198, 0.1763], ["O", 0.5767, 0.8225, 0.3163], ["Al", 0.7019, 0.9026, 0.3544], ["O", 0.6739, 0.4301, 0.5826], ["Al", 0.0626, 0.885, 0.6926], ["Mg", 0.6628, 0.1707, 0.3319], ["O", 0.6929, 0.1688, 0.0039], ["Al", 0.1828, 0.3561, 0.9119], ["Mg", 0.9468, 0.764, 0.4619], ["O", 0.293, 0.9244, 0.0031], ["Mg", 0.2036, 0.3011, 0.2205], ["Mg", 0.0816, 0.5301, 0.7282], ["O", 0.2116, 0.0416, 0.3887], ["Al", 0.7231, 0.8025, 0.5937], ["Mg", 0.9098, 0.0861, 0.619], ["Mg", 0.4753, 0.7573, 0.9576], ["O", 0.7558, 0.1343, 0.6622], ["Mg", 0.4052, 0.623, 0.4997], ["O", 0.541, 0.4944, 0.7723], ["O", 0.793, 0.7289, 0.0096], ["Al", 0.3182, 0.1203, 0.4746], ["O", 0.3816, 0.956, 0.2238], ["O", 0.3771, 0.8013, 0.7214], ["O", 0.1275, 0.4347, 0.5833], ["O", 0.7892, 0.8323, 0.7295], ["O", 0.3585, 0.7821, 0.4623], ["O", 0.1959, 0.6055, 0.3371], ["O", 0.5873, 0.8692, 0.5965], ["O", 0.7886, 0.8309, 0.4598], ["Mg", 0.5983, 0.0598, 0.6243], ["O", 0.7717, 0.4503, 0.3329], ["Mg", 0.4436, 0.4544, 0.0757], ["Mg", 0.0127, 0.4504, 0.059], ["Mg", 0.5419, 0.907, 0.1619], ["Mg", 0.4831, 0.8954, 0.4471], ["O", 0.7606, 0.6433, 0.6274], ["Al", 0.8632, 0.566, 0.2938], ["Mg", 0.1082, 0.141, 0.7702], ["O", 0.2969, 0.4604, 0.9218], ["O", 0.057, 0.419, 0.8574], ["O", 0.1594, 0.8334, 0.8003], ["O", 0.8117, 0.1764, 0.2586], ["O", 0.0408, 0.2401, 0.2433], ["Al", 0.6294, 0.5532, 0.6643], ["O", 0.6374, 0.0265, 0.4152], ["Mg", 0.2256, 0.7686, 0.3686], ["Mg", 0.7636, 0.3036, 0.6695], ["O", 0.0799, 0.8385, 0.4017], ["Mg", 0.3233, 0.9428, 0.658], ["Mg", 0.5228, 0.6735, 0.2425], ["O", 0.3036, 0.5578, 0.1383], ["O", 0.1892, 0.8083, 0.1913], ["Mg", 0.5844, 0.346, 0.8318], ["O", 0.352, 0.0347, 0.7992], ["O", 0.5537, 0.1898, 0.1966], ["Al", 0.1659, 0.9173, 0.9279], ["O", 0.9892, 0.7675, 0.63], ["O", 0.9325, 0.1714, 0.0201], ["Al", 0.0039, 0.3433, 0.5887], ["O", 0.954, 0.3616, 0.4483], ["O", 0.1321, 0.3209, 0.0542], ["O", 0.7549, 0.9146, 0.2051], ["Mg", 0.7011, 0.8539, 0.8885], ["Al", 0.0625, 0.168, 0.1055], ["O", 0.1237, 0.0638, 0.9263], ["O", 0.2225, 0.1384, 0.1396], ["Al", 0.3224, 0.8497, 0.1303], ["Mg", 0.9556, 0.1054, 0.3124], ["O", 0.4432, 0.7608, 0.1256], ["Mg", 0.726, 0.0976, 0.8416], ["O", 0.0147, 0.2133, 0.6554], ["Mg", 0.729, 0.5674, 0.0716], ["O", 0.5327, 0.6506, 0.6025], ["Mg", 0.8253, 0.4859, 0.5104], ["O", 0.523, 0.2487, 0.6941], ["Al", 0.0546, 0.8769, 0.1523], ["Al", 0.2685, 0.7269, 0.7901], ["Al", 0.4813, 0.0094, 0.89], ["O", 0.2859, 0.2328, 0.5683], ["O", 0.5794, 0.5355, 0.1496], ["O", 0.9418, 0.6223, 0.8161], ["O", 0.9883, 0.5005, 0.2287], ["Mg", 0.8866, 0.451, 0.8364], ["O", 0.4158, 0.0309, 0.5449], ["O", 0.4485, 0.1257, 0.9824], ["O", 0.9689, 0.0429, 0.466], ["Al", 0.3136, 0.5072, 0.2859], ["Mg", 0.2831, 0.1165, 0.9666], ["O", 0.374, 0.3681, 0.2093], ["Al", 0.4586, 0.2682, 0.2818], ["Mg", 0.8971, 0.3273, 0.2933], ["O", 0.0967, 0.6027, 0.0295], ["O", 0.9292, 0.6027, 0.4266], ["Mg", 0.5213, 0.3529, 0.5591], ["Mg", 0.7991, 0.0708, 0.101], ["O", 0.2292, 0.3942, 0.3731], ["Mg", 0.3717, 0.4989, 0.7529], ["O", 0.533, 0.3461, 0.9895], ["O", 0.5546, 0.3133, 0.3898], ["O", 0.2402, 0.2416, 0.8321], ["O", 0.5922, 0.0127, 0.7896], ["O", 0.3607, 0.1722, 0.338], ["O", 0.765, 0.6571, 0.2252], ["O", 0.4489, 0.5568, 0.3477], ["O", 0.0421, 0.8615, 0.9967], ["Al", 0.555, 0.2095, 0.0459], ["Al", 0.2868, 0.0661, 0.2544], ["Al", 0.8751, 0.7081, 0.7148], ["O", 0.2336, 0.5992, 0.7277], ["Mg", 0.0735, 0.4911, 0.4006], ["O", 0.9874, 0.0008, 0.752], ["O", 0.8007, 0.9793, 0.9466], ["Mg", 0.9656, 0.7034, 0.9683], ["O", 0.7565, 0.3294, 0.832], ["O", 0.3777, 0.4558, 0.5753], ["O", 0.9004, 0.4297, 0.6616], ["O", 0.5474, 0.9095, 0.9892], ["O", 0.9622, 0.762, 0.1848], ["Al", 0.8134, 0.7808, 0.1521], ["Al", 0.1001, 0.9716, 0.4641], ["O", 0.1623, 0.9589, 0.6032], ["Mg", 0.3682, 0.1916, 0.7268], ["Al", 0.2462, 0.5823, 0.0019], ["Mg", 0.0996, 0.6429, 0.1981], ["Mg", 0.9567, 0.0159, 0.9242], ["Mg", 0.6047, 0.4619, 0.308]]}, "structure_after_r2scan": {"lattice_angstrom": [[11.526, 0.144, -0.045], [0.144, 11.93, -0.044], [-0.045, -0.044, 11.202]], "sites_fractional": [["O", 0.32, 0.6907, 0.9291], ["O", 0.5928, 0.7361, 0.8194], ["O", 0.8508, 0.4524, 0.0198], ["Al", 0.2559, 0.3756, 0.5285], ["Al", 0.5165, 0.7687, 0.69], ["Mg", 0.811, 0.2884, 0.9901], ["O", 0.0257, 0.0145, 0.1913], ["O", 0.5784, 0.8266, 0.3157], ["Al", 0.7018, 0.9053, 0.3546], ["O", 0.6683, 0.4382, 0.5837], ["Al", 0.0599, 0.8837, 0.6904], ["Mg", 0.6648, 0.1709, 0.3366], ["O", 0.6916, 0.174, 0.9964], ["Al", 0.1877, 0.3594, 0.9138], ["Mg", 0.9506, 0.7644, 0.4445], ["O", 0.2924, 0.9183, 0.0052], ["Mg", 0.1991, 0.2998, 0.2194], ["Mg", 0.0917, 0.535, 0.7326], ["O", 0.2113, 0.0492, 0.3895], ["Al", 0.7249, 0.7994, 0.5897], ["Mg", 0.9093, 0.0918, 0.6214], ["Mg", 0.4784, 0.755, 0.9488], ["O", 0.7519, 0.1408, 0.6581], ["Mg", 0.3887, 0.6206, 0.5025], ["O", 0.5454, 0.5046, 0.7876], ["O", 0.7979, 0.7301, 0.0057], ["Al", 0.3195, 0.124, 0.4753], ["O", 0.3798, 0.9502, 0.2306], ["O", 0.38, 0.8127, 0.7355], ["O", 0.1263, 0.4315, 0.5908], ["O", 0.7969, 0.83, 0.7261], ["O", 0.3536, 0.7819, 0.4706], ["O", 0.1999, 0.604, 0.3526], ["O", 0.5853, 0.8586, 0.5866], ["O", 0.7927, 0.8306, 0.4552], ["Mg", 0.6043, 0.0479, 0.604], ["O", 0.7735, 0.4555, 0.3286], ["Mg", 0.4436, 0.4558, 0.0751], ["Mg", 0.0183, 0.4572, 0.0548], ["Mg", 0.543, 0.9038, 0.156], ["Mg", 0.4713, 0.8893, 0.4382], ["O", 0.757, 0.6454, 0.624], ["Al", 0.865, 0.5681, 0.2917], ["Mg", 0.103, 0.142, 0.782], ["O", 0.2972, 0.4644, 0.9094], ["O", 0.0591, 0.4212, 0.8562], ["O", 0.1508, 0.8311, 0.8084], ["O", 0.8094, 0.1819, 0.2564], ["O", 0.0389, 0.2353, 0.2369], ["Al", 0.6268, 0.5596, 0.6708], ["O", 0.6467, 0.0297, 0.4208], ["Mg", 0.2229, 0.7651, 0.3726], ["Mg", 0.7591, 0.3072, 0.669], ["O", 0.0761, 0.8526, 0.3748], ["Mg", 0.3245, 0.9449, 0.6543], ["Mg", 0.5313, 0.6721, 0.244], ["O", 0.2982, 0.557, 0.1409], ["O", 0.1954, 0.7945, 0.1927], ["Mg", 0.5846, 0.3549, 0.8379], ["O", 0.3469, 0.0401, 0.7957], ["O", 0.5544, 0.183, 0.1979], ["Al", 0.1572, 0.9123, 0.9426], ["O", 0.9932, 0.7685, 0.6201], ["O", 0.9316, 0.1626, 0.0194], ["Al", 0.0032, 0.3432, 0.5933], ["O", 0.9581, 0.3609, 0.4457], ["O", 0.1468, 0.3463, 0.0618], ["O", 0.7545, 0.9137, 0.2018], ["Mg", 0.7049, 0.8509, 0.8847], ["Al", 0.0619, 0.1438, 0.1076], ["O", 0.1182, 0.0577, 0.9393], ["O", 0.223, 0.1383, 0.1355], ["Al", 0.3249, 0.8427, 0.1333], ["Mg", 0.9532, 0.1141, 0.3164], ["O", 0.4506, 0.76, 0.1239], ["Mg", 0.7173, 0.0962, 0.835], ["O", 0.0123, 0.2151, 0.6609], ["Mg", 0.7297, 0.5684, 0.0677], ["O", 0.5182, 0.6445, 0.6061], ["Mg", 0.8219, 0.4878, 0.5103], ["O", 0.5174, 0.2656, 0.7035], ["Al", 0.0547, 0.8691, 0.1882], ["Al", 0.2679, 0.7334, 0.7891], ["Al", 0.4801, 0.005, 0.8814], ["O", 0.2873, 0.2343, 0.5714], ["O", 0.5805, 0.5346, 0.1447], ["O", 0.9476, 0.622, 0.8102], ["O", 0.9944, 0.5053, 0.2288], ["Mg", 0.887, 0.4524, 0.8352], ["O", 0.4174, 0.0284, 0.538], ["O", 0.4505, 0.1154, 0.9831], ["O", 0.9685, 0.0445, 0.4681], ["Al", 0.3162, 0.5032, 0.2898], ["Mg", 0.2833, 0.1086, 0.9641], ["O", 0.3819, 0.3724, 0.2145], ["Al", 0.4605, 0.2663, 0.2826], ["Mg", 0.898, 0.3305, 0.2866], ["O", 0.0974, 0.6072, 0.0227], ["O", 0.9289, 0.6028, 0.431], ["Mg", 0.5202, 0.359, 0.5619], ["Mg", 0.7913, 0.0728, 0.0983], ["O", 0.2269, 0.3943, 0.3724], ["Mg", 0.377, 0.5091, 0.7516], ["O", 0.5194, 0.3376, 0.9922], ["O", 0.559, 0.3109, 0.3922], ["O", 0.2353, 0.2363, 0.8428], ["O", 0.5874, 0.0134, 0.775], ["O", 0.361, 0.1737, 0.3351], ["O", 0.761, 0.6584, 0.2241], ["O", 0.4512, 0.5579, 0.3499], ["O", 0.035, 0.8614, 0.0148], ["Al", 0.5513, 0.2052, 0.043], ["Al", 0.2896, 0.0665, 0.2522], ["Al", 0.8811, 0.7061, 0.7056], ["O", 0.2388, 0.6126, 0.7131], ["Mg", 0.0724, 0.4906, 0.4045], ["O", 0.9882, 0.0014, 0.7509], ["O", 0.7926, 0.9805, 0.9433], ["Mg", 0.9701, 0.7092, 0.9651], ["O", 0.7562, 0.3389, 0.8348], ["O", 0.374, 0.4541, 0.5762], ["O", 0.8928, 0.4257, 0.6599], ["O", 0.5471, 0.9039, 0.9791], ["O", 0.9602, 0.7553, 0.2027], ["Al", 0.8141, 0.7788, 0.154], ["Al", 0.1004, 0.9752, 0.4572], ["O", 0.1626, 0.9443, 0.5969], ["Mg", 0.3704, 0.1976, 0.7356], ["Al", 0.2469, 0.5817, 0.9973], ["Mg", 0.1111, 0.6354, 0.1977], ["Mg", 0.9499, 0.0088, 0.9256], ["Mg", 0.6029, 0.4587, 0.3078]]}, "run_times": ["r²SCAN and HSE06 on the channel's crystal in our DFT code (8 atoms): 85 s on 16 vCPUs (Intel Xeon).", "melt, quench and vibrations of the glass with PET-MAD, 6 runs (132 atoms): 1,480 to 3,333 s each on 4 vCPUs (AMD EPYC, Intel Xeon).", "r²SCAN relaxation of the glass in our DFT code, 6 runs (132 atoms): 103 to 296 s each on 16 vCPUs (AMD EPYC).", "levels of the glass in our DFT code, once with HSE06 and twice with dielectric-dependent PBE0, 6 runs (132 atoms): 271 to 443 s each on 16 vCPUs (AMD EPYC).", "melt and quench of the insulator on the channel with PET-MAD, 10 runs (265 atoms): 565 to 5,473 s each on 16 vCPUs (AMD EPYC, Intel Xeon).", "r²SCAN relaxation of the stack in our DFT code, 10 runs (265 atoms): 177 to 570 s each on 16 vCPUs (AMD EPYC, Intel Xeon)."]}